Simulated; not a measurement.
{"series": "Ions by the loss of OMe from Ga(OMe)ₙ, in the gas", "what_changes": "the number of OMe ligands, n", "about": "These values are gathered from the members' own records, and the series may have further members that aren't given here. A pair of members is compared in the methods that have both. The methods disagree on it if two put it in opposite orders, each by more than any stated margin, and it's otherwise too close to tell if one is within that margin. Signs are counted likewise. A percentage is null where the mean size is within the margin. Agreement between methods doesn't show that they're right.", "quantities": [{"quantity": "the threshold at 0 K of dissociative attachment, with the electron on what is lost, in eV", "methods_and_checks": ["A threshold is the least energy that an electron has to bring for the parts at rest, with no barrier or resonance calculated, and a negative one means that the step gives out energy. Single points in PySCF, in a triple-zeta basis with diffuse functions (quadruple zeta for CCSD(T)), on ωB97X-D3(BJ) structures, with a shared spin–orbit shift and, unless the value is vertical, zero-point energy. A member may never have been made. Each ion has the lowest form that any start reached. Other isomers weren't searched for, and may lie lower. Thresholds of attachment aren't checked against measurements."], "members": [{"member": "e⁻ + Ga(OMe) → Ga + OCH3⁻", "ωB97M-V": 2.55, "PBE0-D3(BJ)": 2.52, "r²SCAN-D4": 2.56, "B2GP-PLYP-D3(BJ)": 2.65, "CCSD(T)": 2.6}, {"member": "e⁻ + Ga(OMe)2 → Ga(OMe) + OCH3⁻", "ωB97M-V": -0.07, "PBE0-D3(BJ)": 0.07, "r²SCAN-D4": 0.17, "B2GP-PLYP-D3(BJ)": 0.07, "CCSD(T)": 0.01}, {"member": "e⁻ + Ga(OMe)3 → Ga(OMe)2 + OCH3⁻", "ωB97M-V": 2.18, "PBE0-D3(BJ)": 2.08, "r²SCAN-D4": 2.01, "B2GP-PLYP-D3(BJ)": 2.26, "CCSD(T)": 2.35}], "agreement": {"margin": 0.05, "all methods": {"on_each_member's_sign": {"agree": 2, "disagree": 1}, "on_each_pair's_order": {"agree": 3, "disagree": 0}}, "PBE0-D3(BJ) against ωB97M-V": {"on_each_member's_sign": {"agree": 2, "disagree": 1}, "on_each_pair's_order": {"agree": 3, "disagree": 0}, "mean_difference": 0.00333, "mean_absolute_difference_as_percent_of_the_mean_size": 5.6, "mean_absolute_difference_in_changes_between_members_as_percent_of_their_mean_size": 9.2}, "r²SCAN-D4 against ωB97M-V": {"on_each_member's_sign": {"agree": 2, "disagree": 1}, "on_each_pair's_order": {"agree": 3, "disagree": 0}, "mean_difference": 0.0267, "mean_absolute_difference_as_percent_of_the_mean_size": 8.8, "mean_absolute_difference_in_changes_between_members_as_percent_of_their_mean_size": 15.6}, "B2GP-PLYP-D3(BJ) against ωB97M-V": {"on_each_member's_sign": {"agree": 2, "disagree": 1}, "on_each_pair's_order": {"agree": 3, "disagree": 0}, "mean_difference": 0.107, "mean_absolute_difference_as_percent_of_the_mean_size": 6.7, "mean_absolute_difference_in_changes_between_members_as_percent_of_their_mean_size": 2.3}, "CCSD(T) against ωB97M-V": {"on_each_member's_sign": {"agree": 2, "disagree": 0, "too_close_to_tell": 1}, "on_each_pair's_order": {"agree": 3, "disagree": 0}, "mean_difference": 0.1, "mean_absolute_difference_as_percent_of_the_mean_size": 6.3, "mean_absolute_difference_in_changes_between_members_as_percent_of_their_mean_size": 4.6}}}, {"quantity": "the threshold at 0 K of dissociative ionisation, in eV", "methods_and_checks": ["A threshold is the least energy that an electron has to bring for the parts at rest, with no barrier or resonance calculated, and a negative one means that the step gives out energy. Single points in PySCF, in a triple-zeta basis with diffuse functions (quadruple zeta for CCSD(T)), on ωB97X-D3(BJ) structures, with a shared spin–orbit shift and, unless the value is vertical, zero-point energy. A member may never have been made. Each ion has the lowest form that any start reached. Other isomers weren't searched for, and may lie lower. The check that follows covers only the members that are marked as within it. On 16 measured thresholds of dissociative ionisation (of halomethanes, three hydrides and three carbonyls), ωB97M-V is off by a mean of 0.25 eV (2.1%), which passes the limit of 3% that was set beforehand, as do its trends."], "members": [{"member": "e⁻ + Ga(OMe) → Ga⁺ + OCH3 + 2 e⁻", "ωB97M-V": 9.93, "PBE0-D3(BJ)": 9.93, "r²SCAN-D4": 10.11, "B2GP-PLYP-D3(BJ)": 10.1, "CCSD(T)": 10.12}, {"member": "e⁻ + Ga(OMe)2 → Ga(OMe)⁺ + OCH3 + 2 e⁻", "note": "ωB97M-V is 0.39 eV from CCSD(T) for this value, so the main value is unsure.", "ωB97M-V": 10.3, "PBE0-D3(BJ)": 10.29, "r²SCAN-D4": 10.51, "B2GP-PLYP-D3(BJ)": 10.64, "CCSD(T)": 10.69}, {"member": "e⁻ + Ga(OMe)3 → Ga(OMe)2⁺ + OCH3 + 2 e⁻", "ωB97M-V": 11.04, "PBE0-D3(BJ)": 10.89, "r²SCAN-D4": 10.92, "B2GP-PLYP-D3(BJ)": 11.06, "CCSD(T)": 11.24}], "agreement": {"margin": 0.05, "all methods": {"on_each_member's_sign": {"agree": 3, "disagree": 0}, "on_each_pair's_order": {"agree": 3, "disagree": 0}}, "PBE0-D3(BJ) against ωB97M-V": {"on_each_member's_sign": {"agree": 3, "disagree": 0}, "on_each_pair's_order": {"agree": 3, "disagree": 0}, "mean_difference": -0.0533, "mean_absolute_difference_as_percent_of_the_mean_size": 0.5, "mean_absolute_difference_in_changes_between_members_as_percent_of_their_mean_size": 13.5}, "r²SCAN-D4 against ωB97M-V": {"on_each_member's_sign": {"agree": 3, "disagree": 0}, "on_each_pair's_order": {"agree": 3, "disagree": 0}, "mean_difference": 0.09, "mean_absolute_difference_as_percent_of_the_mean_size": 1.6, "mean_absolute_difference_in_changes_between_members_as_percent_of_their_mean_size": 29.7}, "B2GP-PLYP-D3(BJ) against ωB97M-V": {"on_each_member's_sign": {"agree": 3, "disagree": 0}, "on_each_pair's_order": {"agree": 3, "disagree": 0}, "mean_difference": 0.177, "mean_absolute_difference_as_percent_of_the_mean_size": 1.7, "mean_absolute_difference_in_changes_between_members_as_percent_of_their_mean_size": 28.8}, "CCSD(T) against ωB97M-V": {"on_each_member's_sign": {"agree": 3, "disagree": 0}, "on_each_pair's_order": {"agree": 3, "disagree": 0}, "mean_difference": 0.26, "mean_absolute_difference_as_percent_of_the_mean_size": 2.5, "mean_absolute_difference_in_changes_between_members_as_percent_of_their_mean_size": 18.0}}}, {"quantity": "the threshold at 0 K of dissociative attachment, with the electron on what remains, in eV", "methods_and_checks": ["A threshold is the least energy that an electron has to bring for the parts at rest, with no barrier or resonance calculated, and a negative one means that the step gives out energy. Single points in PySCF, in a triple-zeta basis with diffuse functions (quadruple zeta for CCSD(T)), on ωB97X-D3(BJ) structures, with a shared spin–orbit shift and, unless the value is vertical, zero-point energy. A member may never have been made. Each ion has the lowest form that any start reached. Other isomers weren't searched for, and may lie lower. Thresholds of attachment aren't checked against measurements."], "members": [{"member": "e⁻ + Ga(OMe) → Ga⁻ + OCH3", "note": "One determinant may give only part of the spin–orbit lowering of the free Ga⁻, so thresholds that produce it may be too high.", "ωB97M-V": 3.84, "PBE0-D3(BJ)": 3.56, "r²SCAN-D4": 3.53, "B2GP-PLYP-D3(BJ)": 3.98, "CCSD(T)": 3.89}, {"member": "e⁻ + Ga(OMe)3 → Ga(OMe)2⁻ + OCH3", "ωB97M-V": 1.38, "PBE0-D3(BJ)": 1.34, "r²SCAN-D4": 1.31, "B2GP-PLYP-D3(BJ)": 1.62, "CCSD(T)": 1.65}], "agreement": {"margin": 0.05, "all methods": {"on_each_member's_sign": {"agree": 2, "disagree": 0}, "on_each_pair's_order": {"agree": 1, "disagree": 0}}, "PBE0-D3(BJ) against ωB97M-V": {"on_each_member's_sign": {"agree": 2, "disagree": 0}, "on_each_pair's_order": {"agree": 1, "disagree": 0}, "mean_difference": -0.16, "mean_absolute_difference_as_percent_of_the_mean_size": 6.1, "mean_absolute_difference_in_changes_between_members_as_percent_of_their_mean_size": 9.8}, "r²SCAN-D4 against ωB97M-V": {"on_each_member's_sign": {"agree": 2, "disagree": 0}, "on_each_pair's_order": {"agree": 1, "disagree": 0}, "mean_difference": -0.19, "mean_absolute_difference_as_percent_of_the_mean_size": 7.3, "mean_absolute_difference_in_changes_between_members_as_percent_of_their_mean_size": 9.8}, "B2GP-PLYP-D3(BJ) against ωB97M-V": {"on_each_member's_sign": {"agree": 2, "disagree": 0}, "on_each_pair's_order": {"agree": 1, "disagree": 0}, "mean_difference": 0.19, "mean_absolute_difference_as_percent_of_the_mean_size": 7.3, "mean_absolute_difference_in_changes_between_members_as_percent_of_their_mean_size": 4.1}, "CCSD(T) against ωB97M-V": {"on_each_member's_sign": {"agree": 2, "disagree": 0}, "on_each_pair's_order": {"agree": 1, "disagree": 0}, "mean_difference": 0.16, "mean_absolute_difference_as_percent_of_the_mean_size": 6.1, "mean_absolute_difference_in_changes_between_members_as_percent_of_their_mean_size": 8.9}}}]}